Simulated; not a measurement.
{"formula": "Rb3LaNp2Te6", "space_group": "C2/m", "property": "band gap", "method": {"name": "HSE06, without phonons or spin–orbit coupling", "program": "dft", "known_error": "We have no test on such magnets, and in our tests on four magnetic dioxides of actinides HSE06 missed the measured gap by 0.3 eV on average."}, "notes": ["The least direct gap is taken within one spin.", "Spin–orbit coupling, which is left out, splits the 5f bands of neptunium, and may change this gap markedly.", "HSE06 with spin–orbit coupling isn't set up here for magnets.", "Coordinates of k are in the reciprocal axes of the conventional cell.", "The remaining notes are on the crystal's structure and ground state.", "A partly filled 5f shell has several states in r²SCAN, and a calculation can end in one that is up to 0.1 eV per atom above the lowest, with another gap and another ranking of the magnetic orders.", "The ground state's moments on neptunium are the spins alone, without the orbital moments that spin–orbit coupling brings. The real moments on neptunium, and their order, may be quite different, or they may vanish.", "Spin–orbit coupling, which is left out, splits the 5f bands of neptunium, and may change the band gap markedly.", "r²SCAN+rVV10 can choose the wrong magnetic order, or give one to a crystal that really has none."], "caution": "Some of these results are doubtful; see the notes after them.", "values": {"band_gap_eV": 1.62, "gap_type": "indirect", "valence_top_at": "Γ", "conduction_bottom_at": "zone-boundary point k = (0.5, 0.5, −0.5)", "least_direct_gap_eV": 2.04, "least_direct_gap_at": "zone-boundary point k = (0, 1, 0)", "band_gap_with_spin_orbit_eV": null}, "structure": {"cell": {"a": 8.038, "b": 13.952, "c": 8.845, "beta": 107.77}, "sites": [["Rb", "2a", 0, 0, 0], ["Rb", "4g", 0, 0.335, 0], ["La", "2d", 0, 0.5, 0.5], ["Np", "4h", 0, 0.1669, 0.5], ["Te", "4i", 0.2301, 0, 0.707], ["Te", "8j", 0.2385, 0.3311, 0.708]], "relaxed_in": "r²SCAN+rVV10", "starting_structure": "a calculated one from the Alexandria database"}, "ground_state": {"method": "r²SCAN+rVV10", "program": "dft", "energy_above_hull_meV_per_atom": 1, "band_gap_eV": 0.94, "magnetic_order": "ferromagnetic", "kind_of_order_is_decided_in_this_method": false}, "notes_on_the_results": {"notes": ["Both edges belong to the majority spin.", "HSE06's state is the lower of two that were found with the d or f orbitals filled differently, by 16 meV per atom.", "The remaining notes are on the crystal's structure and ground state.", "The magnetic order is undecided, since the states that were compared may fill their orbitals differently.", "The gap depends on the magnetic order: on the k-points of the final runs in r²SCAN+rVV10, an order with opposed spins at +2.4 meV per Np has a gap about 0.3 eV wider than the given order's."]}, "run_times": {"this_property": ["HSE06 single point with band energies, with its SCF unconverged (12 atoms, 3×3×3 k-mesh, bands at 5 k-points, spin-polarised): 2.8 min on 16 vCPUs (Intel Xeon).", "HSE06 single point with band energies (12 atoms, 3×3×3 k-mesh, bands at 5 k-points, spin-polarised): 33 min on 16 vCPUs (Intel Xeon).", "HSE06 single point with band energies (12 atoms, 3×3×3 k-mesh, bands at 5 k-points, spin-polarised): 12 min on 32 vCPUs (Intel Xeon).", "PBEsol+U single point, 3 runs (12 atoms, 8 k-points, spin-polarised): 28 s to 2.6 min each on 4 vCPUs (Intel Xeon), summing to 4.3 min.", "PBEsol+U search for the lowest filling of the orbitals (12 atoms, 8 k-points, spin-polarised, light settings): 6.3 min on 4 vCPUs (Intel Xeon).", "Together these used 17 vCPU-hours."]}}